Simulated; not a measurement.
{"title": "A matched pair for the selective deposition of Ru: Ru(dmbd)(CO)₃, with no inhibitor, on Mo(110) and on SiOCH", "precursor": "Ru(dmbd)(CO)₃ [tricarbonyl(2,3-dimethylbutadiene)ruthenium]", "co-reactant": "H₂ [hydrogen]", "series": ["Selective deposition: Ru(dmbd)(CO)₃ [tricarbonyl(2,3-dimethylbutadiene)ruthenium], with no inhibitor, on two surfaces. The first is each member in turn, and the second is methylated amorphous SiO₂ (a model of SiOCH), with 2.8 Si–CH₃ and 1.4 OH per nm²", "Selective deposition: each precursor, with no inhibitor, on two surfaces. The first is bare Mo(110), and the second is methylated amorphous SiO₂ (a model of SiOCH), with 2.8 Si–CH₃ and 1.4 OH per nm²"], "method": "Plane-wave PAW DFT, on periodic slabs. Learned potentials quenched any glass and proposed the poses and paths, and r²SCAN+rVV10 refined the lowest, so it gives the structures, bond lengths and charges. The other functionals' energies are single points on those structures, with hybrids only where the slab has a gap. A lower pose or path may exist, and only a few sorts of first reaction were searched.", "known_errors": "Such calculations failed our test of whether they predict a measured selectivity. A kinetic rule, which we fixed beforehand, turned their energies into a call of growth on one surface, on the other, or with no selectivity. It was right for 22 of 50 published cases (44%), where always saying “no selectivity” is right for 25. Of the 25 selective cases it got 6 and had 3 backwards, and it called 9 of the other 25 selective. Where all the functionals agreed it was right for 19 of 38. On 24 further cases it got 11, as does that same guess. This tests the slabs, the energies and that rule together, and says nothing of any one energy's accuracy. The simpler comparisons of rates that are given here weren't tested themselves, and neither they nor the methods' agreement should be read as a forecast of whether or where a film grows. Each surface is one small, ideal patch, which is taken to stay as it is. A rate is that of the most reactive site that was found, however scarce, so a face with few such sites can seem as reactive as one with many. Steps, grain boundaries, dirt, later reactions, the precursor's decomposition in the gas and the growth of nuclei are left out, so a ratio of first steps' rates isn't a film's selectivity. This method's transition states missed our check against measurements: r²SCAN+rVV10 put 18 of 19, mostly of small molecules on silicon and metals, lower against the gas than experiments do, and was off by 0.38 eV on average (76% of their mean size, or 3.7 decades in a rate at 250 °C), and rev-vdW-DF2 by 0.30 eV (59%). A second check judged r²SCAN+rVV10's mean errors by pass marks that we fixed beforehand. Its measurements are mostly of small molecules, and its desorptions mostly of weakly bound ones, near 200 K. The 55 free-energy barriers to desorption from metals were 22% off, mostly too high, which passes, but is no better than guessing one value for all (rev-vdW-DF2 was 30% off, mostly too low, and misses). Without Au and Ag r²SCAN+rVV10's error is 32%, which would miss. The 31 on bare oxides and graphite were 18% off, which passes (rev-vdW-DF2 was 29% off, and misses). The 20 prefactors of desorption were 1.5 decades off, mostly too high, which only just passes, but is no better than guessing one value for all. The 16 free-energy barriers to a first reaction on metals were 26% off, mostly too low, which misses (rev-vdW-DF2 was 26% off, mostly too low, and misses). The 14 free-energy barriers to a layer's decomposition on metals were 51% off, mostly too high, which misses, and is no better than guessing one value for all (rev-vdW-DF2 was 50% off, and misses). The worst was four times too high, in a perfect layer that left its fragments no free site, and 3 more layers gave no value. The 10 chances that a precursor reacts at a collision were 4.2 decades off, too high in 8, which misses, and is no better than guessing one value for all (rev-vdW-DF2 was 4.0 decades off, too high in 8, and misses). About half of those references are our estimates from the dose that saturates a face, whereas the calculation is for its best site. The 12 chances that H₂ or CH₄ reacts at a collision with a metal were 1.6 decades off, too high in 12, which passes (rev-vdW-DF2 was 1.0 decades off, too high in 10, and passes). The 43 full layers' densities were 27% off, which misses. On metals the outcome was right for 42 of 43 molecules that react on heating, and 18 of 27 that leave whole, which misses. Another 5 of its slowest cases hadn't ended. No rate was checked for a precursor of Mo, Ru or Hf, on a native oxide, or for any precursor on a layer. The SiOCH slab may not be in its lowest form. ", "definitions": "Energies are electronic ones, in eV, with no zero-point term. A binding energy, a top and a reaction energy count from the surface and the molecule apart, and are negative where they lie lower. A reaction's top is its highest saddle, or what stands in for one, and its products may lie higher still. Its barrier is that top above the whole molecule's bound state, as it's given. No barrier was searched between that state and the gas or a path's start, so the desorption barrier is taken as the binding's size. A reaction's values are those of the site where its path was followed, and its product may lie lower at another. A table of the fastest reaction's rates takes each method's own fastest at each temperature. A star marks what is bound to the surface, and ·H a molecule or ligand that has taken up a hydrogen.", "rates": {"about": "Rates are by transition-state theory, from each named method's energies on r²SCAN+rVV10's structures, with a value for each temperature. The spread is the range of the methods' logarithms. rev-vdW-DF2 and optB88-vdW are close kin, so their agreement shows little. Gases are ideal, with their translation, rigid rotation, symmetry number and spin. Calculated vibrations are r²SCAN+rVV10's harmonic ones, of the whole molecule and of the surface's light atoms that it engages. A small imaginary one counts as real, and any under 50 cm⁻¹ is raised to that. Estimated vibrations come from a rule of ours, which turns a gas's rigid motions into soft vibrations and is fitted to calculated ones, so their prefactors are only typical ones. On 919 calculated states, most of them outside that fit, it misses the free energy's thermal part by 12% on average (about 13-fold in a rate at 280 °C), and by far more with bulky ligands, so it's shifted to match a like calculated state where there is one. Where H₂ meets a precursor's fragment, the estimate for a top or an added product is instead the median of the like calculated ones, which misses those by 7% on average. Every site is taken to cover 0.2 nm², to match the calculated one, to ignore its neighbours and to trap each molecule that strikes it while it's empty. Desorption follows from that by detailed balance. “At once” marks a constant over kT/h, about 10¹³ s⁻¹, where this theory fails and no spread is given. A reaction's rate is how fast an unreacted site is converted for good, if that were its only reaction. A product can fall back until its by-product leaves, or until a further step uses it up, which is assumed to take a second. Only the time that a site spends unreacted is counted, so a rate can exceed that step's. An H atom that splits off an arriving molecule on a metal is assumed not to return. The rate includes the wait for a molecule, so it can't exceed the collisions, and methods that all reach that limit may still differ on the barrier. Tunnelling, other conformers and a weakly bound molecule's free gliding are left out, so the spread isn't the whole error. These are single steps on an ideal face, and not rates of growth.", "celsius": [150, 250, 350], "pressures_Pa": {"precursor": 10, "co-reactant": 100}}, "surfaces": {"Mo(110)": {"is": "bare Mo(110)", "work_function_eV": {"r²SCAN+rVV10": 4.74}}, "SiOCH": {"is": "methylated amorphous SiO₂ (a model of SiOCH), with 2.8 Si–CH₃ and 1.4 OH per nm²", "note": "This is one patch of 1.5 nm² of one glass, whose sites differ from each other and from other patches'. It has strained small rings, and hollows about 5 Å deep. Its methyls are all on top, where a real low-k film also has them inside, and often pores.", "slab's_band_edges_from_the_vacuum_eV": {"r²SCAN+rVV10": {"highest_filled": -7.73, "lowest_empty": -1.43}, "HSE06-D3(BJ)": {"highest_filled": -8.57, "lowest_empty": -1.24}}}}, "precursor_on_the_clean_surfaces": {"Mo(110)": {"cell": "1.12 nm², 64 atoms before the gas, 3×3 k-points and 540 eV", "whole_molecule": {"held_by": "9 bonds between its C and the face's Mo, 3 bonds between its Ru and the face's Mo and 5 bonds between its O and the face's Mo", "shortest_distances_Å": {"its C to the face's Mo": 2.17, "its Ru to the face's Mo": 2.74, "its O to the face's Mo": 2.15}, "its_most_stretched_bond": "C–O, by 17%", "bader_charge_of_the_bound_molecule_e": -3.0, "binding_energy_eV": {"r²SCAN+rVV10": -5.6, "rev-vdW-DF2": -5.07, "optB88-vdW": -4.83, "spread": "0.77 eV (14%)"}, "vibrations": "calculated", "desorption": {"log10_prefactor_per_second_at_250_C": 21.5, "log10_rate_constant_per_second": {"r²SCAN+rVV10": [-45.5, -32.7, -24.0], "rev-vdW-DF2": [-39.2, -27.6, -19.7], "optB88-vdW": [-36.4, -25.3, -17.8], "spread": [9.1, 7.4, 6.2]}}}, "fastest_reaction_by_r²SCAN+rVV10_at_250_C": {"equation": "Ru(dmbd)(CO)₃ → Ru(CO)₃* + dmbd*", "doubts": ["Some of these results are doubtful; see the notes after them."], "sort": "scission of its Ru–dmbd bond", "lengths_at_its_top_Å": {"Ru–C, parting": 4.21}, "bader_charge_of_the_gas's_atoms_at_its_end_e": -3.46, "barrier_eV": {"r²SCAN+rVV10": 0.97, "rev-vdW-DF2": 0.95, "optB88-vdW": 1.04, "spread": "0.09 eV (9%)"}, "top_eV": {"r²SCAN+rVV10": -4.63, "rev-vdW-DF2": -4.12, "optB88-vdW": -3.79, "spread": "0.84 eV (18%)"}, "reaction_energy_eV": {"r²SCAN+rVV10": -6.16, "rev-vdW-DF2": -5.46, "optB88-vdW": -5.17, "spread": "0.99 eV (16%)"}, "vibrations": "calculated and estimated", "log10_prefactor_per_second_at_250_C": 12.9, "notes_on_the_results": {"doubts": ["A constrained structure stands in for its transition state, so its rate is rough.", "Its reaction energy is that of a lower form of the product, to which no way was calculated."]}}, "log10_rate_of_the_fastest_reaction_per_site_per_second": {"r²SCAN+rVV10": [2.1, 3.9, 4.0], "rev-vdW-DF2": [2.3, 3.8, 3.5], "optB88-vdW": [1.2, 3.2, 3.1], "spread": [1.1, 0.7, 0.9]}, "other_reactions": [{"equation": "Ru(dmbd)(CO)₃ → Ru(dmbd)(CO)₂* + CO*", "doubts": ["Some of these results are doubtful; see the notes after them."], "r²SCAN+rVV10": {"top_eV": -5.22, "reaction_energy_eV": -5.72}, "notes_on_the_results": {"doubts": ["At 250 °C its product mostly falls back.", "Another proposed path, which might be lower, came to nothing in DFT.", "Its reaction energy is that of a lower form of the product, to which no way was calculated."]}}]}, "SiOCH": {"cell": "1.45 nm², 109 atoms before the gas, 1×1 k-points and 540 eV", "whole_molecule": {"held_by": "1 hydrogen bond between its O and the face's H", "shortest_distances_Å": {"its O to the face's H": 2.14}, "bader_charge_of_the_bound_molecule_e": 0.0, "binding_energy_eV": {"r²SCAN+rVV10": -0.69, "rev-vdW-DF2": -0.59, "optB88-vdW": -0.89, "HSE06-D3(BJ)": -0.77, "ωB97M-V": -0.72, "spread": "0.30 eV (43%)"}, "vibrations": "calculated", "desorption": {"log10_rate_constant_per_second": {"r²SCAN+rVV10": [11.8, "at once", "at once"], "rev-vdW-DF2": [12.9, "at once", "at once"], "optB88-vdW": [9.3, 11.1, 12.3], "HSE06-D3(BJ)": [10.8, 12.3, "at once"], "ωB97M-V": [11.3, 12.7, "at once"], "spread": [3.6, null, null]}}}, "fastest_reaction_by_r²SCAN+rVV10_at_250_C": {"equation": "O–H* + Ru(dmbd)(CO)₃ → O–Ru(CO)₃(dmbd·H)*", "doubts": ["Some of these results are doubtful; see the notes after them."], "sort": "addition of the face's O–H to its dmbd ligand and its Ru", "lengths_at_its_top_Å": {"O–H, parting": 1.56, "H–C, forming": 1.22, "Ru–O, forming": 2.97}, "bader_charge_of_the_gas's_atoms_at_its_end_e": 0.7, "barrier_eV": {"r²SCAN+rVV10": 1.22, "rev-vdW-DF2": 1.19, "optB88-vdW": 1.19, "HSE06-D3(BJ)": 1.28, "ωB97M-V": 1.23, "spread": "0.09 eV (7%)"}, "top_eV": {"r²SCAN+rVV10": 0.53, "rev-vdW-DF2": 0.6, "optB88-vdW": 0.3, "HSE06-D3(BJ)": 0.51, "ωB97M-V": 0.5, "spread": "0.30 eV (57%)"}, "reaction_energy_eV": {"r²SCAN+rVV10": -0.7, "rev-vdW-DF2": -0.55, "optB88-vdW": -0.91, "HSE06-D3(BJ)": -0.66, "ωB97M-V": -0.73, "spread": "0.36 eV (51%)"}, "vibrations": "calculated", "log10_prefactor_per_second_at_250_C": 12.1, "notes_on_the_results": {"doubts": ["By r²SCAN+rVV10 at 250 °C its product mostly falls back, so its rate rests on the assumed further step, and would be higher if that is quicker.", "A path with a saddle 0.34 eV lower was passed over, for its poorer product or its other stages."]}}, "log10_rate_of_the_fastest_reaction_per_site_per_second": {"r²SCAN+rVV10": [-9.1, -9.5, -9.6], "rev-vdW-DF2": [-10.1, -10.9, -9.9], "optB88-vdW": [-6.3, -7.4, -7.6], "HSE06-D3(BJ)": [-9.0, -9.9, -9.7], "ωB97M-V": [-8.7, -9.1, -9.5], "spread": [3.8, 3.5, 2.3]}, "other_reactions": [{"equation": "Ru(dmbd)(CO)₃ → Ru(dmbd)(CO)₂* + CO", "r²SCAN+rVV10": {"top_eV": 0.94, "reaction_energy_with_the_by_product_in_the_gas_eV": 1.06}}]}}, "co_reactant_on_the_clean_surface": {"Mo(110)": {"cell": "1.12 nm², 64 atoms before the gas, 3×3 k-points and 510 eV", "whole_molecule": {"held_by": "2 bonds between its H and the face's Mo", "shortest_distances_Å": {"its H to the face's Mo": 1.88}, "its_most_stretched_bond": "H–H, by 17%", "bader_charge_of_the_bound_molecule_e": -0.17, "binding_energy_eV": {"r²SCAN+rVV10": -0.5, "rev-vdW-DF2": -0.4, "optB88-vdW": -0.35, "spread": "0.15 eV (30%)"}, "vibrations": "calculated", "desorption": {"log10_prefactor_per_second_at_250_C": 14.5, "log10_rate_constant_per_second": {"r²SCAN+rVV10": [9.2, 10.2, 10.9], "rev-vdW-DF2": [10.3, 11.1, 11.7], "optB88-vdW": [10.9, 11.6, 12.1], "spread": [1.7, 1.4, 1.2]}}}, "fastest_reaction_by_r²SCAN+rVV10_at_250_C": {"equation": "H₂ → H* + H*", "sort": "scission of its H–H bond", "lengths_at_its_top_Å": {"H–H, parting": 1.06}, "bader_charge_of_the_gas's_atoms_at_its_end_e": -0.98, "barrier_eV": {"r²SCAN+rVV10": 0.05, "rev-vdW-DF2": 0.07, "optB88-vdW": 0.08, "spread": "0.03 eV"}, "top_eV": {"r²SCAN+rVV10": -0.45, "rev-vdW-DF2": -0.34, "optB88-vdW": -0.27, "spread": "0.18 eV (40%)"}, "reaction_energy_eV": {"r²SCAN+rVV10": -1.62, "rev-vdW-DF2": -1.41, "optB88-vdW": -1.33, "spread": "0.29 eV (18%)"}, "vibrations": "calculated"}, "log10_rate_of_the_fastest_reaction_per_site_per_second": {"r²SCAN+rVV10": [6.3, 6.2, 6.2], "rev-vdW-DF2": [6.3, 6.2, 6.1], "optB88-vdW": [6.2, 6.2, 6.1], "spread": [0.1, 0.0, 0.1]}}}, "co_reactant_on_what_the_precursor_leaves_at_250_C": {"SiOCH": {"the_fragment": "It's the product of O–H* + Ru(dmbd)(CO)₃ → O–Ru(CO)₃(dmbd·H)*. The fragment is taken as given. By r²SCAN+rVV10 at 250 °C and 10 Pa it forms at 10^-7.8 s⁻¹ for each site, and falls back at 10^1.6 s⁻¹. ·H₂ marks a ligand that has taken up two hydrogens. An atom that is called the face's may be the fragment's.", "cell": "1.45 nm², 132 atoms before the gas, 1×1 k-points and 540 eV", "whole_molecule": {"held_by": "no bond or hydrogen bond, going by distances", "shortest_distances_Å": {"its H to the face's O": 2.68}, "bader_charge_of_the_bound_molecule_e": 0.0, "binding_energy_eV": {"r²SCAN+rVV10": -0.07, "rev-vdW-DF2": -0.08, "optB88-vdW": -0.1, "HSE06-D3(BJ)": -0.08, "ωB97M-V": -0.08, "spread": "0.03 eV"}, "vibrations": "calculated", "desorption": {"log10_prefactor_per_second_at_250_C": 12.6, "log10_rate_constant_per_second": {"r²SCAN+rVV10": [12.8, 12.8, 12.7], "rev-vdW-DF2": [12.7, 12.7, 12.7], "optB88-vdW": [12.4, 12.5, 12.5], "HSE06-D3(BJ)": [12.7, 12.7, 12.6], "ωB97M-V": [12.7, 12.7, 12.7], "spread": [0.4, 0.3, 0.2]}}}, "fastest_reaction_by_r²SCAN+rVV10_at_250_C": {"equation": "Ru(CO)₃(dmbd·H)* + H₂ → RuH(CO)₃* + dmbd·H₂", "doubts": ["Some of these results are doubtful; see the notes after them."], "sort": "transfer of its hydrogen to the fragment's dmbd·H", "lengths_at_its_top_Å": {"H–H, parting": 1.06, "H–C, forming": 1.55, "Ru–H, forming": 1.7}, "barrier_eV": {"r²SCAN+rVV10": 1.05, "rev-vdW-DF2": 1.06, "optB88-vdW": 1.09, "HSE06-D3(BJ)": 0.91, "ωB97M-V": 1.07, "spread": "0.18 eV (17%)"}, "top_eV": {"r²SCAN+rVV10": 0.98, "rev-vdW-DF2": 0.98, "optB88-vdW": 0.98, "HSE06-D3(BJ)": 0.82, "ωB97M-V": 0.99, "spread": "0.17 eV (17%)"}, "reaction_energy_with_the_by_product_in_the_gas_eV": {"r²SCAN+rVV10": 0.89, "rev-vdW-DF2": 0.85, "optB88-vdW": 1.04, "HSE06-D3(BJ)": 0.66, "ωB97M-V": 0.86, "spread": "0.38 eV (43%)"}, "the_same_with_the_product_settled_to_a_lower_form_which_the_rates_do_not_use_eV": {"r²SCAN+rVV10": 0.75, "rev-vdW-DF2": 0.75, "optB88-vdW": 0.87, "HSE06-D3(BJ)": 0.5, "ωB97M-V": 0.71, "spread": "0.37 eV (49%)"}, "desorption_barrier_of_the_by_product_eV": {"r²SCAN+rVV10": 0.79, "rev-vdW-DF2": 0.71, "optB88-vdW": 0.96, "HSE06-D3(BJ)": 0.74, "ωB97M-V": 0.87, "spread": "0.25 eV (32%)"}, "vibrations": "calculated", "log10_prefactor_per_second_at_250_C": 11.5, "notes_on_the_results": {"doubts": ["A stretch of its way has no located saddle, and a higher one may lie there."]}}, "log10_rate_of_the_fastest_reaction_per_site_per_second": {"r²SCAN+rVV10": [-7.3, -4.9, -3.1], "rev-vdW-DF2": [-7.3, -4.8, -2.8], "optB88-vdW": [-6.9, -4.2, -2.4], "HSE06-D3(BJ)": [-5.4, -3.5, -2.1], "ωB97M-V": [-5.7, -3.1, -1.3], "spread": [1.9, 1.8, 1.8]}, "other_reactions": [{"equation": "Ru(CO)₃(dmbd·H)* + H₂ → RuH(CO)₃(dmbd·H)* + H*, with that H on an atom that held the fragment", "r²SCAN+rVV10": {"top_eV": 1.14, "reaction_energy_eV": 0.38}, "notes_on_the_results": {"doubts": ["At 250 °C its product mostly falls back."]}}, {"equation": "Ru(CO)₃(dmbd·H)* + H₂ → Ru(CO)₂(dmbd·H)(H₂)* + CO", "doubts": ["Some of these results are doubtful; see the notes after them."], "r²SCAN+rVV10": {"top_eV": 1.34, "reaction_energy_with_the_by_product_in_the_gas_eV": 1.06}, "notes_on_the_results": {"doubts": ["Its saddle is very loose, or another motion's."]}}]}}, "comparison": {"about": "These are calculated steps on ideal slabs, and no forecast of whether or where a film grows, even where the methods agree. A rule that we built on such steps called 22 of 50 published cases of selective deposition rightly (44%), where always saying “no selectivity” gets 25. What follows comes from the same states as the rates above. The precursor's uptake is how often an empty site gains it for at least a second. Where the bound molecule stays that long, every collision is assumed to count, less any that a calculated saddle before that state turns back. Otherwise it's the collisions times the chance of its likeliest reaction that leaves its central atom there. It has a range where a product can fall back or carry that atom off, or where the whole molecule, if it ignored its neighbours, would fill most sites but leaves within a second, as the further step that uses that state up takes a second or no time. Where r²SCAN+rVV10 has a by-product leave within that second, its calculated exit is the further step, and gives no range.", "log10_of_the_precursor's_uptake_on_Mo(110)_over_that_on_SiOCH": {"r²SCAN+rVV10": [13.3, "12.0 to 13.6", "11.1 to 13.7"], "rev-vdW-DF2": [14.3, "12.6 to 15.0", "11.6 to 14.0"], "optB88-vdW": [10.5, "9.7 to 11.5", "9.2 to 11.7"], "spread": [3.8, 3.5, 2.4]}, "at_250_C": "By r²SCAN+rVV10, on Mo(110) the precursor binds by 5.6 eV and stays, and is assumed to be taken up at every collision, which is an upper limit, as any barrier on its way in is left out. On SiOCH the precursor is taken up by reacting (O–H* + Ru(dmbd)(CO)₃ → O–Ru(CO)₃(dmbd·H)*), at about 10^-9 s⁻¹, or at about 10^-8 s⁻¹ if that product, which can fall back, is used up at once. On SiOCH that reaction may have an easier way than the one that is given, so the rate may be too low. Its calculated uptake is at least tenfold faster on Mo(110) by all 3 methods."}}